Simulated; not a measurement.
{"formula": "Ba2InSbSe5", "space_group": "Cmc2_1", "property": "point defect", "of": {"defect": "Tm on Sb's site"}, "method": {"name": "HSE06 supercell at one k-point, with the atoms held where r²SCAN+rVV10 left them after a search in PBEsol, and corrected for its size, with the 4f electrons of Tm held in the core, as many as Tm³⁺ has", "program": "VASP 6.6.1, with our DFT code for the band gap and the permittivities, and pydefect 0.10.1 for the correction", "known_error": "This sort of defect wasn't checked systematically, but donors' levels deeper than 0.1 eV were 0.3 eV from measured ones on average, and anion vacancies' 0.5 eV; any level at which the 4f shell of Tm gains or loses an electron is missing, and so is any charge that needs one."}, "notes": ["The 4f electrons of Tm are held in the core, so any band edge, level or trapping that they would bring is left out.", "An electron that might trap itself beside it wasn't sought. Only the nearest neighbours are listed, so longer bonds may be left out.", "The remaining notes are on the crystal's structure and ground state.", "Without spin–orbit coupling, a narrow gap in r²SCAN+rVV10 of a compound of Sb, Te, Hg or Tl can be too wide as well as too narrow."], "caution": "Some of these results are doubtful; see the notes after them.", "values": {"host_band_gap_eV": 1.48, "stable_charges": [0], "transition_levels": []}, "structure": {"cell": {"a": 4.304, "b": 19.022, "c": 13.157}, "sites": [["Ba", "4a", 0, 0.1134, 0], ["Ba", "4a", 0, 0.1297, 0.3788], ["In", "4a", 0, 0.4393, 0.2418], ["Sb", "4a", 0, 0.218, 0.6658], ["Se", "4a", 0, 0.0439, 0.6306], ["Se", "4a", 0, 0.2836, 0.0252], ["Se", "4a", 0, 0.3104, 0.3213], ["Se", "4a", 0, 0.3545, 0.687], ["Se", "4a", 0, 0.4963, 0.9121]], "relaxed_in": "r²SCAN+rVV10", "starting_structure": "a measured one from the Crystallography Open Database"}, "ground_state": {"method": "r²SCAN+rVV10", "program": "our DFT code", "energy_above_hull_meV_per_atom": 0, "magnetic_order": "none"}, "notes_on_the_results": {"notes": ["By its imaginary polar vibration the perfect crystal would distort at 0 K, and these numbers are for the undistorted form.", "Charges from +2 to −2 were calculated, in a supercell of 54 atoms whose images lie 11.5 Å apart. There, at one mean-value k-point, away from Γ, VASP relaxed 16 defect structures with PBEsol, and then, with r²SCAN+rVV10, the best at each charge that the defect held. A relaxation stops, often at its first step in the second functional, once it is predicted to gain under 4 meV more in the first or 8 meV in the second, and that gain is counted. One that runs out of steps may have up to 50 meV left. The size correction (after Kumagai and Oba) uses a static permittivity taken as 15 to over 200 by axis. In our DFT code's perturbation theory with r²SCAN a polar vibration is imaginary, at 38i cm⁻¹, so the crystal has no static permittivity of its own, and that vibration is taken as real and very soft.", "VASP then ran HSE06 on one of the defect's structures and on the perfect cell, with the atoms held. Those are the states that were stable in r²SCAN or might become so, and the hybrid hasn't tested any other charge. The valence-band top is the perfect cell's highest level, moved by r²SCAN's step from its k-point to the true top, and the gap of 1.5 eV is HSE06's by our DFT code. These values leave out spin–orbit coupling, which narrows the ground state's gap by 0.03 eV.", "The defect is neutral at every Fermi level, with no level found in the gap. No positive state was found to be stable in the gap. No negative state was found to be stable in the gap.", "Counting from the valence-band top, the study from r²SCAN+rVV10's energies, in the same gap, has no level in the gap.", "At a charge of 0, it has 6 Se at 2.70 to 3.07 Å, where Sb had 5 Se at 2.61 to 3.02 Å."]}, "run_times": {"this_property": ["Our DFT code, r²SCAN single point, 2 runs (18 atoms): 50 s (20 k-points) and 2.4 min (80 k-points) on 4 vCPUs (Intel Xeon).", "Our DFT code, r²SCAN single point with band energies, 2 runs (18 atoms, 20 k-points): 12 s (bands at 21 k-points) and 18 s (bands at 49 k-points) on 16 vCPUs (AMD EPYC).", "Our DFT code, r²SCAN single point with band energies (18 atoms, 20 k-points, bands at 17 k-points): 2.0 min on 4 vCPUs (Intel Xeon).", "Our DFT code, HSE06 single point with band energies (18 atoms, 40 k-points, bands at 2 k-points): 6.8 min on 32 vCPUs (AMD EPYC).", "Our DFT code, r²SCAN single point with band energies (18 atoms, 60 k-points, bands at 4 k-points): 43 s on 4 vCPUs (AMD EPYC).", "Our DFT code, r²SCAN DFPT Γ-point phonons, permittivity and Born charges with their ground state (18 atoms, 40 k-points, further k-points of its own for the field's response): 3.2 min on 16 vCPUs (AMD EPYC).", "Our DFT code, r²SCAN DFPT Γ-point phonons with their ground state (18 atoms, 120 k-points): 3.2 min on 16 vCPUs (AMD EPYC).", "pydefect, finite-size charge corrections, 18 runs: 3 to 11 s each on 4 vCPUs (Intel Xeon), summing to 76 s.", "Its runs, timed or not, include those on the perfect crystal, and the semilocal search for the defect's structures."]}}